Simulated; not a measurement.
{"formula": "Ni3PdO6", "space_group": "R3", "property": "electric field gradients and quadrupole couplings", "method": {"name": "r²SCAN+U (U = 2.4 eV on Ni)", "program": "our DFT code", "known_error": "In our tests on 74 crystals, none a known magnet or with a U, 83 quadrupole couplings lay typically 10% from the measured ones, but small ones can be far off, and in four salts with nearly degenerate d orbitals Fe's Mössbauer splittings were mostly 1.6 to 3 times too large."}, "notes": ["The gradients are for atoms at rest. Vzz is the tensor's principal value of largest size. A coupling is the size of eQVzz/h, for the isotope's tabulated quadrupole moment Q (Stone, IAEA, INDC(NDS)-0833, 2021). A site's number counts its element's sites in the structure's order.", "The gradients are those of the magnetic state, whose order, uneven filling of the orbitals or slight distortion can give a site a gradient or an asymmetry that the structure's symmetry forbids. Where it makes a site's atoms differ, the largest is given. An NQR line leaves out the hyperfine field of that order, which would split it.", "The remaining notes are on the crystal's structure and ground state.", "In our tests on oxides of divalent Mn or Ni, the gap in r²SCAN with a U was mostly too narrow, by up to 1.8 eV.", "r²SCAN+U can choose the wrong magnetic order, or give one to a crystal that really has none."], "caution": "Some of these results are doubtful; see the notes after them.", "values": {"sites": {"Ni1": {"Vzz_1e21_V_per_m2": 0.49, "asymmetry": 0.0, "isotope": "61Ni", "quadrupole_coupling_size_MHz": 1.91, "highest_NQR_line_MHz": 0.956}, "Ni2": {"Vzz_1e21_V_per_m2": -0.007, "asymmetry": 0.0, "isotope": "61Ni", "quadrupole_coupling_size_MHz": 0.027, "highest_NQR_line_MHz": 0.013}, "Ni3": {"Vzz_1e21_V_per_m2": 0.155, "asymmetry": 0.0, "isotope": "61Ni", "quadrupole_coupling_size_MHz": 0.606, "highest_NQR_line_MHz": 0.303}, "Pd": {"Vzz_1e21_V_per_m2": null}, "O1": {"Vzz_1e21_V_per_m2": -11.0, "asymmetry": 0.04, "Vzz_axis": "at 88° to its shortest bond (to Ni)", "isotope": "17O", "quadrupole_coupling_size_MHz": 6.79, "highest_NQR_line_MHz": 2.03}, "O2": {"Vzz_1e21_V_per_m2": -10.7, "asymmetry": 0.15, "Vzz_axis": "at 88° to its shortest bond (to Ni)", "isotope": "17O", "quadrupole_coupling_size_MHz": 6.63, "highest_NQR_line_MHz": 1.98}}}, "structure": {"cell": {"a": 4.979, "c": 13.544}, "sites": [["Ni", "3a", 0, 0, 0], ["Ni", "3a", 0, 0, 0.1977], ["Ni", "3a", 0, 0, 0.4869], ["Pd", "3a", 0, 0, 0.6855], ["O", "9b", 0.0015, 0.2972, 0.0887], ["O", "9b", 0.0224, 0.6983, 0.5941]], "relaxed_in": "r²SCAN+U (U = 2.4 eV on Ni)", "starting_structure": "a calculated one from the Alexandria database"}, "ground_state": {"method": "r²SCAN+U", "program": "our DFT code", "energy_above_hull_meV_per_atom": 27, "magnetic_order": "ferromagnetic"}, "notes_on_the_results": {"notes": ["In 10²¹ V/m², Vzz comes out as +0.43 (asymmetry 0.00) at Pd. That isn't given as a value, since it's what is left of large parts that cancel, on which our codes have disagreed.", "By Löwdin's projections, O1's p orbital along the axis of Vzz holds 1.84 electrons, and the two across it 1.58 each on average; O2's p orbital along the axis of Vzz holds 1.84 electrons, and the two across it 1.58 each on average. These counts move charge from anions to cations, so they compare only between sites with like neighbours, and to about 0.03 electron. In our tests such counts followed large changes of a gradient, but not always those of about 10%.", "The gradient at Ni1, Ni2 and Ni3 is less sure than the known error says. In our repeats of gradients over 0.3 × 10²¹ V/m² that passed our other checks, our DFT code's and VASP's sizes differed by over a quarter at 17 of 48 sites of Ni and 12 of 44 of Ir, against 4% of all others.", "The remaining notes are on the crystal's structure and ground state.", "The gap depends on the magnetic order: on the k-points of the final runs in r²SCAN+U, an order with opposed spins at +1.2 meV per Ni has a gap about 0.3 eV wider than the given order's.", "The electrons with a U may settle in several states, and this is the lowest that a search found in this cell."]}, "run_times": {"this_property": ["Our DFT code, r²SCAN+U single point with electric field gradients (10 atoms, 8×8×8 k-mesh, spin-polarised): 34 s on 16 vCPUs (AMD EPYC).", "Our DFT code, r²SCAN+U single point (10 atoms, 8×8×8 k-mesh, spin-polarised): 33 s on 16 vCPUs (AMD EPYC).", "Together these used 18 vCPU-minutes."]}}